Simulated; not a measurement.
{"formula": "Cs2HgCl4", "space_group": "Pnma", "property": "the elastic constants, and the bulk, shear and Young's moduli", "method": {"name": "small strains, starting from the crystal as relaxed in AM05", "program": "VASP 6.6.1", "run_in": "AM05", "as_run": ["VASP strained the relaxed crystal, in AM05."], "in_general": "The cell is strained slightly along each independent direction, its atoms are relaxed, and the elastic constants are read from the stresses, in the ground state's own method and magnetic order. The moduli are Hill's means for a dense polycrystal at 0 K. They say how a perfect crystal gives at first, and nothing of when it yields or breaks. Our DFT code, VASP or ABINIT gives the forces and stresses, and our own scripts fit the constants to them. Outside our DFT code they also relax the atoms, and they correct VASP's stress for its cutoff."}, "notes": ["VASP strained the relaxed crystal, in AM05."], "caution": "Some of these results are doubtful; see the notes after them.", "values": {"bulk_modulus_in_GPa": null, "shear_modulus_in_GPa": null, "Young's_modulus_in_GPa": null}, "structure": {"cell": {"a": 9.911, "b": 7.76, "c": 14.144}, "sites": [["Cs", "4c", 0.0154, 0.25, 0.1822], ["Cs", "4c", 0.3837, 0.25, 0.9363], ["Hg", "4c", 0.2867, 0.25, 0.5737], ["Cl", "4c", 0.0329, 0.25, 0.9255], ["Cl", "4c", 0.1827, 0.25, 0.4092], ["Cl", "8d", 0.1759, 0.5079, 0.6467]], "relaxed_in": "AM05", "starting_structure": "a calculated one from the Materials Project"}, "notes_on_the_results": {"notes": ["Stiffness: a strain of about 1% moves atoms by up to 0.27 Å, too far for the stresses to be taken as linear in it, so there are no reliable elastic constants. The crystal is very soft along that motion, or unstable. Atoms of the site Cl2 move furthest, one of them roughly along b, under the strain ε₁ = +1%, ε₄ = +1.5% (x along a and y in the plane of a and b).", "A linear fit to the stresses all the same gives, in GPa, C₁₁ = 20.3, C₁₂ = 5.3, C₁₃ = 4.5, C₂₂ = 10.9, C₂₃ = 3.6, C₃₃ = 9.4, C₄₄ = −8.1, C₅₅ = 3.1, C₆₆ = −0.2 (atoms relaxed under strains of about 1%, x along a and y in the plane of a and b). By those the crystal would be mechanically unstable. These numbers may be far off, and don't count as results."]}, "run_times": {"this_calculation": ["The learned potential PET-OMat, finite-difference Hessian to precondition DFT's relaxation, 6 runs (28 atoms): 14 to 15 s each on 4 vCPUs (AMD EPYC), summing to 86 s.", "VASP, AM05 relaxation in a fixed cell for the elastic constants, 6 runs (28 atoms, 16 k-points): from 15 min (5 steps) to 2.8 h (12 steps) on 32 vCPUs, summing to 8.2 h.", "Together these used 263 vCPU-hours."]}}